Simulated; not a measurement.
{"formula": "C10H6CuN4NiS4", "space_group": "P4_2/mmc", "property": "refractive index and optical absorption", "method": {"name": "r²SCAN+rVV10 by independent particles, moved to HSE06's gap, without excitons, local fields, phonons or spin–orbit coupling", "program": "dft"}, "notes": ["The remaining notes are on the crystal's structure and ground state.", "r²SCAN+rVV10 can choose the wrong magnetic order, or give one to a crystal that really has none."], "caution": "Some of these results are doubtful; see the notes after them.", "values": {"refractive_index_at_589_nm": null, "onset_of_direct_absorption_at_1_per_μm_eV": null}, "structure": {"cell": {"a": 6.777, "c": 16.115}, "sites": [["Cu", "2e", 0, 0, 0.25], ["Ni", "2c", 0, 0.5, 0], ["C", "4h", 0.5, 0.5, 0.2127], ["C", "8o", 0, 0.3948, 0.1859], ["C", "8o", 0, 0.3986, 0.3291], ["N", "8o", 0, 0.2957, 0.2575], ["H", "4h", 0.5, 0.5, 0.1465], ["H", "8o", 0, 0.3148, 0.3861], ["S", "8o", 0, 0.2725, 0.093]], "relaxed_in": "r²SCAN+rVV10", "starting_structure": "a measured one from the Crystallography Open Database"}, "ground_state": {"method": "r²SCAN+rVV10", "program": "dft", "energy_above_hull_meV_per_atom": 326, "magnetic_order": "antiferromagnetic"}, "notes_on_the_results": {"notes": ["The unshifted direct gap is under 0.15 eV. The dipoles grow as one over that gap, and a shift doesn't shrink them, so the absorption near the edge can be far too high. So none of the figures in these notes is given as a value.", "Optical spectrum by independent particles, in the DFT code with r²SCAN+rVV10, without excitons, local fields, phonons or spin–orbit coupling. Every transition is moved up by 1.51 eV, which makes the least direct gap 1.61 eV, as in HSE06. That is also its band gap.", "The transition across r²SCAN+rVV10's least direct gap is forbidden or nearly so: its Kane energy 2|p|²/m is under 0.01 eV. The first one at that point whose mean Kane energy is 1 eV or more lies 1.45 eV higher.", "Averaged over polarisations, absorption reaches 1 per μm (10⁴ cm⁻¹) at 1.70 eV, which is 0.09 eV above the band gap of 1.61 eV, and 10 per μm at 2.79 eV. At 589 nm (2.10 eV) it is 0.05 per μm.", "Some polarisation reaches 1 per μm at 1.66 eV, and at 1.86 eV all of them do, a spread of 0.20 eV. By axis, it is first reached at 1.66 eV across c and 1.86 eV along c.", "Up to 9 eV, the mean ε₂ has 6 peaks, of which the lowest in energy and the most prominent are 0.62 at 1.9 eV, 5.4 at 3.0 eV, 6.5 at 5.0 eV and 4.5 at 6.0 eV.", "With the ions held, the mean permittivity is 4.22 in the static limit, for a long-wave index of 2.05 and a birefringence of 0.604. At 589 nm the mean refractive index is 2.14 (1.77 across c and 2.74 along c), with a birefringence of 0.976. That photon's energy lies above the direct gap, so the index there is the real part of a complex one, and can change fast with the wavelength. The mean index rises by 0.1184 from 656 to 486 nm, for an Abbe number of 9.7, which doesn't count, since the crystal absorbs at or near those wavelengths.", "Sunlight (AM1.5G) offers 25.1 mA/cm² above the band gap of 1.61 eV, of which a film 500 nm thick on a mirror, with no reflection at its front, absorbs 14.5. With only the radiative loss of a perfect absorber with that gap, the film's efficiency would be 17.4%.", "The shift exceeds the gap that it corrects, so the strength of the absorption near the edge is uncertain. In a magnet one shift for all transitions is crude, and those within an ion's own shell, which colour many such crystals, are missing.", "The remaining notes are on the crystal's structure and ground state.", "Calculated moments can open a gap as narrow as this crystal's in one that is really a metal, as r²SCAN's do in TaSe₂, though a real gap may also be wider."], "on_the_method": {"known_error": "Our tests don't cover a spectrum that fails its checks."}}, "run_times": {"this_property": ["HSE06 single point with band energies (104 atoms, 4 k-points, bands at 1 k-point, spin-polarised): 1.8 min on 32 vCPUs (AMD EPYC).", "r²SCAN+rVV10 single point with independent-particle optics (104 atoms, 64 k-points, 332 empty bands, spin-polarised): 88 min on 32 vCPUs (AMD EPYC).", "r²SCAN+rVV10 single point with independent-particle optics (104 atoms, 64 k-points, 1 k-point for the optics, 138 empty bands, spin-polarised): 4.0 min on 16 vCPUs (AMD EPYC).", "Together these used 49 vCPU-hours."]}}